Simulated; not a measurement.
{"formula": "Ce(TeO3)2", "space_group": "P2_1/c", "property": "orbital make-up of the electronic states", "method": {"name": "r²SCAN, with Löwdin's projections of the states", "program": "our DFT code", "known_error": "In our tests on 61 crystals, our DFT code and VASP agreed within 0.05 eV on a centre and 1 point on a share nine times in ten, but another choice of orbitals often changes a share by 10 to 60% of itself, and typically moves a centre by 0.1 eV, or by 0.3 for an early metal's d and 0.7 for a metal's p."}, "notes": ["Our DFT code projects the states on free atoms' orbitals, made orthogonal by Löwdin's method, and our own script averages over energy, so counts and shares are approximate.", "A shell's centre is the mean energy of the middle 80% of its filled states, over all its element's atoms, and its marks are the means around their 10% and 90% points. Its count includes its share of the bonds, so a formally empty shell has one too.", "What a shell has below the lowest energy that is counted, as in the 2s bands of N, O and F, is left out, so its count can be short.", "Energies are from the valence-band top, and states are counted down to −12 eV, or −17 for Te 5s. A shell may have gaps between its marks, so its centre is a mean and needn't be a level. Weight in a distant band can pull a mark far out, and the centre too.", "The shares of the highest filled and the lowest empty state are means over any states that are degenerate with them. Those within 0.3 eV can differ, since a flatter band nearby can outweigh that state.", "The rest of the states lies in shells that aren't named, such as most elements' outer s, or in no orbital, as between the atoms. Most metals' empty p shells aren't projected on, so their neighbours' counts and shares take in part of that weight.", "The d shell of Ce is wide enough to take in part of the neighbours' states, so its weight in the filled states can be too high.", "These states are calculated without spin–orbit coupling, which would split Ce 4f and Te 5p.", "The remaining notes are on the crystal's structure and ground state.", "The gap in r²SCAN is typically 20 to 30% too narrow, by our tests.", "With spin–orbit coupling a gap in r²SCAN is usually too narrow, so it needn't be nearer the real one than the gap without."], "caution": "The crystal's structure or ground state is in some doubt; see the notes after the results.", "structure": {"cell": {"a": 7.077, "b": 11.184, "c": 8.532, "beta": 124.44}, "sites": [["Ce", "4e", 0.2443, 0.0915, 0.003], ["Te", "4e", 0.2264, 0.0783, 0.4585], ["Te", "4e", 0.3057, 0.7236, 0.5679], ["O", "4e", 0.0305, 0.0204, 0.707], ["O", "4e", 0.0632, 0.2227, 0.3841], ["O", "4e", 0.1133, 0.597, 0.5443], ["O", "4e", 0.3544, 0.0981, 0.3161], ["O", "4e", 0.4714, 0.7517, 0.3311], ["O", "4e", 0.5002, 0.5991, 0.5873]], "relaxed_in": "r²SCAN", "starting_structure": "a measured one from the Crystallography Open Database"}, "values": {"filled_shells": {"Ce 5d": {"electrons_per_atom": 1.3, "centre_eV": -3.28, "lower_mark_eV": -5.8, "upper_mark_eV": -1.3}, "Ce 4f": {"electrons_per_atom": 0.8, "centre_eV": -1.54, "lower_mark_eV": -3.8, "upper_mark_eV": -0.3}, "Te 5s": {"electrons_per_atom": 1.4, "centre_eV": -7.83, "lower_mark_eV": -10.2, "upper_mark_eV": -0.7}, "Te 5p": {"electrons_per_atom": 1.9, "centre_eV": -3.92, "lower_mark_eV": -5.3, "upper_mark_eV": -1.0}, "O 2p": {"electrons_per_atom": 4.9, "centre_eV": -2.31, "lower_mark_eV": -5.1, "upper_mark_eV": -0.7}}, "shares_within_0.3_eV_of_the_valence_band_top_percent": {"O 2p": 67, "Te 5s": 11, "Te 5p": 10, "Ce 4f": 7, "Ce 5d": 1, "the rest": 3}, "shares_within_0.3_eV_of_the_conduction_band_bottom_percent": {"Ce 4f": 95, "O 2p": 3, "Te 5p": 1, "the rest": 1}, "shares_of_the_highest_filled_state_percent": {"O 2p": 65, "Te 5s": 14, "Te 5p": 13, "Ce 4f": 3, "Ce 5d": 1, "the rest": 4}, "shares_of_the_lowest_empty_state_percent": {"Ce 4f": 97, "O 2p": 1, "Te 5p": 1, "the rest": 1}}, "ground_state": {"method": "r²SCAN", "program": "our DFT code", "energy_above_hull_meV_per_atom": 0, "magnetic_order": "none"}, "notes_on_the_results": {"notes": ["The remaining notes are on the crystal's structure and ground state.", "The ground state's band edges weren't searched for again with spin–orbit coupling, so its gap with that may be too wide."]}, "run_times": {"this_property": ["Our DFT code, r²SCAN single point with density of states (36 atoms, 48 k-points, 360-point k-mesh for the density of states): 2.0 min on 16 vCPUs (AMD EPYC)."]}}